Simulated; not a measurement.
{"formula": "U3Ru4Al12", "space_group": "P6_3/mmc", "property": "orbital make-up of the electronic states", "method": {"name": "r²SCAN, with Löwdin's projections of the states", "program": "our DFT code", "known_error": "In our tests on 61 crystals, our DFT code and VASP agreed within 0.05 eV on a centre and 1 point on a share nine times in ten, but another choice of orbitals often changes a share by 10 to 60% of itself, and typically moves a centre by 0.1 eV, or by 0.3 for an early metal's d and 0.7 for a metal's p."}, "notes": ["Our DFT code projects the states on free atoms' orbitals, made orthogonal by Löwdin's method, and our own script averages over energy, so counts and shares are approximate.", "A shell's centre is the mean energy of the middle 80% of its filled states, over all its element's atoms, and its marks are the means around their 10% and 90% points. Its count includes its share of the bonds, so a formally empty shell has one too.", "Energies are from the Fermi level, and states are counted down to −12 eV, or −17 for U 6d and Al 3p. A shell may have gaps between its marks, so its centre is a mean and needn't be a level. Weight in a distant band can pull a mark far out, and the centre too.", "In reality the 5f states of U are much changed by spin–orbit coupling and by correlation, which are left out, so their figures are only a rough guide.", "Densities of states are of both spins, and are converged to about 5%, except beside narrow peaks and in dips. Those at the Fermi level are averaged over about 0.1 eV, so beside a steep edge they take in its tail.", "The rest of the states lies in shells that aren't named, such as most elements' outer s, or in no orbital, as between the atoms. Most metals' empty p shells aren't projected on, so their neighbours' counts and shares take in part of that weight.", "The d shell of U is wide enough to take in part of the neighbours' states, so its weight in the filled states and at the Fermi level can be too high.", "The remaining notes are on the crystal's structure and ground state.", "A partly filled 5f shell has several states in r²SCAN, and a calculation can end in one that is up to 0.1 eV per atom above the lowest, with another gap and another ranking of the magnetic orders. In our tests, r²SCAN's volumes for metals with moments on uranium ran from 4% too small to 7% too large.", "DFT can miss strong correlation in the 5f bands of uranium, so the real states at the Fermi level may be quite different.", "r²SCAN can give a metal moments that are too large, or that the real one lacks, and can choose the wrong order."], "caution": "The crystal's structure or ground state is in some doubt; see the notes after the results.", "values": {"filled_shells": {"U 6d": {"electrons_per_atom": 3.1, "centre_eV": -2.61, "lower_mark_eV": -6.1, "upper_mark_eV": -0.4}, "U 5f": {"electrons_per_atom": 2.8, "centre_eV": -0.72, "lower_mark_eV": -2.1, "upper_mark_eV": -0.2}, "Ru 4d": {"electrons_per_atom": 7.6, "centre_eV": -2.48, "lower_mark_eV": -4.6, "upper_mark_eV": -1.0}, "Al 3p": {"electrons_per_atom": 2.0, "centre_eV": -3.44, "lower_mark_eV": -7.4, "upper_mark_eV": -0.7}}, "states_at_the_fermi_level_per_eV_per_atom": 0.47, "mean_states_per_eV_per_atom_in_ranges_from_the_fermi_level": {"−1.5 to 0 eV": 0.8, "−0.3 to 0 eV": 0.61, "0 to 0.3 eV": 0.44, "0 to 1.5 eV": 0.83}, "shares_at_the_fermi_level_percent": {"U 5f": 42, "Al 3p": 22, "Ru 4d": 15, "U 6d": 15, "the rest": 5}, "states_at_the_fermi_level_per_eV_per_atom_of_its_element": {"U 6d": 0.45, "U 5f": 1.26, "Ru 4d": 0.34, "Al 3p": 0.16}}, "structure": {"cell": {"a": 8.821, "c": 9.428}, "sites": [["U", "6h", 0.1968, 0.3936, 0.25], ["Ru", "2a", 0, 0, 0], ["Ru", "6g", 0.5, 0, 0], ["Al", "2b", 0, 0, 0.25], ["Al", "4f", "1/3", "2/3", 0.011], ["Al", "6h", 0.562, 0.124, 0.25], ["Al", "12k", 0.1613, 0.3226, 0.5788]], "relaxed_in": "r²SCAN", "starting_structure": "a calculated one from the Open Quantum Materials Database"}, "ground_state": {"method": "r²SCAN", "program": "our DFT code", "energy_above_hull_meV_per_atom": 8, "magnetic_order": "antiferromagnetic"}, "notes_on_the_results": {"notes": ["Within 1.5 eV of the Fermi level the density of states, per eV and atom and averaged over about 0.1 eV, is highest (1.64) at the upper end of that range. Within 1.5 eV of the Fermi level it is lowest (0.43) at +0.10 eV.", "The remaining notes are on the crystal's structure and ground state.", "The ground state's moments on uranium are the spins alone, without the orbital moments that spin–orbit coupling brings. The real moments on uranium, and their order, may be quite different, and in many such metals they vanish.", "In its magnetic order, a distortion shifts atoms by up to 0.05 Å, which is averaged out in the structure that is given."]}, "run_times": {"this_property": ["Our DFT code, r²SCAN single point with density of states, 2 runs (38 atoms, 567-point k-mesh for the density of states, spin-polarised): 23 min (100 k-points) and 64 min (294 k-points) on 16 vCPUs (AMD EPYC)."]}}